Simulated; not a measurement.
{"formula": "InIrSe3", "space_group": "R-3", "property": "band gap", "method": {"name": "HSE06, without phonons or spin–orbit coupling, but for the values that name the coupling", "program": "dft", "known_error": "In our tests on nine compounds of Pd, Pt or Ir without moments, none an oxide, fluoride or chloride, HSE06 missed the measured gap by 0.3 eV on average, either way."}, "notes": ["In our tests on eight semiconductors of Ru or Ir, HSE06's gaps were 0.3 eV wider than measured on average, and r²SCAN's were the nearer in six.", "The change that spin–orbit coupling makes to the gap is from HSE06 made self-consistent with it.", "Coordinates of k are in the reciprocal axes of the conventional cell."], "values": {"band_gap_eV": 0.77, "gap_type": "indirect", "valence_top_at": "zone-boundary point k = (0.5, 0, 0.5)", "conduction_bottom_at": "Γ", "least_direct_gap_eV": 1.12, "least_direct_gap_at": "Γ", "band_gap_with_spin_orbit_eV": 0.75, "least_direct_gap_with_spin_orbit_eV": 0.96}, "structure": {"cell": {"a": 6.573, "c": 19.561}, "sites": [["In", "3a", 0, 0, 0], ["In", "3b", 0, 0, 0.5], ["Ir", "6c", 0, 0, 0.1743], ["Se", "18f", 0.0161, 0.3159, 0.9021]], "relaxed_in": "r²SCAN+rVV10", "starting_structure": "a calculated one from the Alexandria database"}, "ground_state": {"method": "r²SCAN+rVV10", "program": "dft", "energy_above_hull_meV_per_atom": 63, "band_gap_eV": 0.33, "band_gap_with_spin_orbit_eV": 0.33, "magnetic_order": "none"}, "run_times": {"this_property": ["HSE06 single point with band energies, 2 runs (10 atoms): 14 s (16 k-points, bands at 2 k-points) and 26 s (4×4×4 k-mesh, bands at 1 k-point) on 16 vCPUs (AMD EPYC).", "HSE06 single point (10 atoms, 4×4×4 k-mesh): 55 s on 16 vCPUs (AMD EPYC).", "HSE06+SOC single point with band energies (10 atoms, 16 k-points, bands at 2 k-points): 1.8 min on 16 vCPUs (AMD EPYC).", "Together these used 54 vCPU-minutes."]}}